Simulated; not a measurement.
{"material": "3 layers of H-MoTe₂, stacked as AbA CaC AbA, with added electrons or holes", "series": ["3 layers of H-MoTe₂, stacked as AbA CaC AbA: the density of added electrons changes"], "method": "Plane-wave PAW DFT in VASP, for free-standing layers, in r²SCAN+rVV10, rev-vdW-DF2, rev-vdW-DF2 with spin–orbit coupling and LDA at 380 eV and 24×24 k-points. Each method's structures were relaxed with no field or carriers, and their atoms are held, so only the electrons respond. Electrons are added, or for a negative density taken away, with Fermi–Dirac fillings at 300 K and a truncated Coulomb interaction. So their field is the same on both sides, as between two distant, equal gates. A point is null where that field would pull the electrons out into the vacuum. Energies are the electrons' free energies. There is no magnetism, and spin–orbit coupling only where it's named, though it can decide which valleys the carriers fill. VASP's BRMIX warning comes at the first mixing, since the runs start from neutral atoms. With added electrons, the band edge is also sought between the k-points, every 0.02 Å⁻¹ along the lines of symmetry. Each layer's type of structure is assumed, and it may never have been made in that form. The FFT grids are set by hand, so that compared runs share them, and VASP warns wherever one is under its accurate size.", "definitions": "A stacking's letters are its planes' sites from the bottom, with capitals for the anions and a space between layers. The potential's step is the electrostatic potential in the vacuum above less that below, and so is positive where the dipole points up. With carriers, each side's sloping potential is carried on to the plane midway between the outermost atoms. Each list runs over the stated points.", "known_errors": ["Against measurements, r²SCAN+rVV10's mean absolute error, as a share of their mean, is 38% for the steps of MoS₂'s and WSe₂'s bilayers with up to 5×10¹² carriers/cm² (Deb et al., arXiv:2206.12215; 9 values, mostly too high; 82% in changes between like cases, with 8 of 13 the right way; mark missed). The marks are our own, and were set beforehand. In rev-vdW-DF2 with spin–orbit coupling the error is 52%, with 13 of those changes the right way. Those devices had one gate, where this calculation has two, and their authors warn that the probe underestimates the step under a gate.", "With the atoms held, the lattice's own response is missing."], "added_electrons_1e13_per_cm2": [-3, -1, -0.3, 0, 0.3, 1, 3], "stack": {"potential's_step_mV": {"r²SCAN+rVV10": [0.0, 0.0, 0.0, 0.0, 0.0, 0.0, 0.0], "rev-vdW-DF2": [0.0, 0.0, 0.0, 0.0, 0.0, 0.0, 0.0], "rev-vdW-DF2 with spin–orbit coupling": [0.0, 0.0, 0.0, 0.0, 0.0, 0.0, 0.0], "LDA": [0.0, 0.0, 0.0, 0.0, 0.0, 0.0, 0.0]}, "carriers'_share_on_each_layer_from_the_bottom": {"r²SCAN+rVV10": [[0.4, 0.21, 0.4], [0.36, 0.28, 0.36], [0.33, 0.33, 0.33], null, [0.22, 0.57, 0.22], [0.24, 0.51, 0.24], [0.31, 0.39, 0.31]], "rev-vdW-DF2": [[0.37, 0.27, 0.37], [0.33, 0.35, 0.33], [0.3, 0.39, 0.3], null, [0.23, 0.55, 0.23], [0.24, 0.53, 0.24], [0.26, 0.48, 0.26]], "rev-vdW-DF2 with spin–orbit coupling": [[0.44, 0.13, 0.44], [0.44, 0.12, 0.44], [0.44, 0.12, 0.44], null, [0.23, 0.55, 0.23], [0.23, 0.53, 0.23], [0.26, 0.48, 0.26]], "LDA": [[0.31, 0.37, 0.31], [0.29, 0.42, 0.29], [0.28, 0.43, 0.28], null, [0.23, 0.54, 0.23], [0.24, 0.53, 0.24], [0.26, 0.49, 0.26]]}, "Fermi_level_over_the_carriers'_band_edge_meV": {"r²SCAN+rVV10": [0.0, 35.0, 64.0, null, -72.0, -40.0, -10.0], "rev-vdW-DF2": [12.0, 36.0, 66.0, null, -67.0, -34.0, 1.0], "rev-vdW-DF2 with spin–orbit coupling": [-38.0, 3.0, 38.0, null, -63.0, -30.0, 5.0], "LDA": [26.0, 52.0, 83.0, null, -64.0, -31.0, 5.0]}}, "r²SCAN+rVV10_structure_of_the_stack": {"cell_A": [[3.0624, -1.7681, 0.0], [3.0624, 1.7681, 0.0], [0.0, 0.0, 32.0]], "fractional_positions": {"Te": "0.0000 0.0000 0.2199; 0.0000 0.0000 0.3323; 0.6667 0.6667 0.4438; 0.6667 0.6667 0.5562; 0.0000 0.0000 0.6677; 0.0000 0.0000 0.7801", "Mo": "0.3333 0.3333 0.2761; 0.0000 0.0000 0.5000; 0.3333 0.3333 0.7239"}}, "run_times": ["r²SCAN+rVV10 relaxation in VASP, 2 runs (3 atoms): 48 to 109 s each on 8 vCPUs (AMD EPYC, Intel Xeon).", "r²SCAN+rVV10 relaxation in VASP (9 atoms): 251 s on 16 vCPUs (Intel Xeon).", "r²SCAN+rVV10 single point with carriers in VASP, 4 runs (9 atoms): 145 to 228 s each on 32 vCPUs (AMD EPYC, Intel Xeon).", "r²SCAN+rVV10 single point and bands with carriers in VASP, 3 runs (9 atoms): 441 to 570 s each on 32 vCPUs (AMD EPYC).", "rev-vdW-DF2 relaxation in VASP, 2 runs (3 to 9 atoms): 74 to 295 s each on 8 vCPUs (AMD EPYC).", "rev-vdW-DF2 single point with carriers in VASP, 4 runs (9 atoms): 82 to 102 s each on 32 vCPUs (AMD EPYC).", "rev-vdW-DF2 single point and bands with carriers in VASP, 3 runs (9 atoms): 178 to 220 s each on 32 vCPUs (AMD EPYC, Intel Xeon).", "rev-vdW-DF2 single point with carriers and spin–orbit coupling in VASP, 4 runs (9 atoms): 1,077 to 2,551 s each on 32 vCPUs (AMD EPYC, Intel Xeon).", "rev-vdW-DF2 single point and bands with carriers and spin–orbit coupling in VASP, 3 runs (9 atoms): 978 to 1,507 s each on 32 vCPUs (AMD EPYC, Intel Xeon).", "LDA relaxation in VASP, 2 runs (3 to 9 atoms): 40 to 226 s each on 8 vCPUs (AMD EPYC).", "LDA single point with carriers in VASP, 4 runs (9 atoms): 47 to 172 s each on 32 vCPUs (AMD EPYC, Intel Xeon).", "LDA single point and bands with carriers in VASP, 3 runs (9 atoms): 146 to 200 s each on 32 vCPUs (AMD EPYC, Intel Xeon)."]}